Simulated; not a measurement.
{"formula": "K3Mn4F12", "space_group": "Im-3m", "property": "band gap", "method": {"name": "HSE06, without phonons or spin–orbit coupling", "program": "dft", "known_error": "In our tests HSE06 and r²SCAN disagreed on which magnets are half-metals, as on Co₂MnSi and Co₂FeSi, and we have no test of one spin's gap against measurement."}, "notes": ["HSE06 exaggerates a metal's splitting of the spins, and can make a half-metal of one that really has no such gap, or no moments.", "The calculation keeps the crystal's symmetry, so it could miss a gap that needs orbitals or charges to order, or atoms to pair.", "The remaining notes are on the crystal's structure and ground state.", "r²SCAN+U can choose the wrong magnetic order, or give one to a crystal that really has none."], "caution": "The crystal's structure or ground state is in some doubt; see the notes after the results.", "values": {"band_gap_eV": 0.0, "gap_of_one_spin_eV": 9.19, "sizes_of_the_largest_moments_within_atomic_spheres_μB": {"Mn": 4.08}}, "structure": {"cell": {"a": 8.222}, "sites": [["K", "6b", 0, 0.5, 0.5], ["Mn", "8c", 0.25, 0.25, 0.25], ["F", "24h", 0, 0.2574, 0.2574]], "relaxed_in": "r²SCAN+U (U = 1.7 eV on Mn)", "starting_structure": "a calculated one from the Alexandria database"}, "ground_state": {"method": "r²SCAN+U", "program": "dft", "energy_above_hull_meV_per_atom": 0, "band_gap_eV": 0.0, "magnetic_order": "ferromagnetic"}, "notes_on_the_results": {"notes": ["It is a half-metal in HSE06: the minority spin has a gap of 9.19 eV, with the Fermi level about 4.3 eV above the gap's lower edge.", "In r²SCAN+U it is a half-metal too.", "The remaining notes are on the crystal's structure and ground state.", "The crystal comes out as a metal with its U, which suits insulators: a U favours moments, and an order of charges or orbitals that would open a gap can be missed."]}, "run_times": {"this_property": ["HSE06 single point with band energies (19 atoms, 4×4×4 k-mesh, bands at 3 k-points, spin-polarised): 2.4 min on 16 vCPUs (Intel Xeon).", "HSE06 single point with band energies (19 atoms, 4×4×4 k-mesh, bands at 3 k-points, spin-polarised): 63 s on 32 vCPUs (Intel Xeon).", "PBEsol+U single point, 2 runs (19 atoms, 2×2×2 k-mesh, spin-polarised): 6 to 10 s each on 4 vCPUs (Intel Xeon).", "PBEsol+U search for the lowest filling of the orbitals (19 atoms, 2×2×2 k-mesh, spin-polarised, light settings): 31 s on 4 vCPUs (Intel Xeon).", "Together these used 74 vCPU-minutes."]}}